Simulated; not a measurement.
{"formula": "Ge", "space_group": "Fd-3m", "property": "the volume at which its energy is least, and the bulk modulus", "method": {"name": "AFQMC on the volume, starting from the crystal as relaxed in r²SCAN", "program": "Our DFT code; VASP 6.6.1", "by_quantity": ["bulk modulus: AFQMC, under hydrostatic pressure; in a supercell of 8 atoms, carried to the infinite crystal by the RPA", "volume: AFQMC; in a supercell of 8 atoms, carried to the infinite crystal by the RPA"], "in_general": "Auxiliary-field quantum Monte Carlo (AFQMC), without a constraint, in a supercell of up to 168 electrons, carried to the infinite crystal by Hartree–Fock and the random-phase approximation (RPA). It takes three volumes, without vibrations. For twelve simple crystals its volumes lay 0.9% above the measurements in Goldzak et al. (2022) on average, and r²SCAN's 1.2%. Its bulk moduli missed by 2% (at most 8%), and r²SCAN's by 3%. Our DFT code does the random walk, with harder atomic datasets than a ground state's, at their own cutoff. VASP gives Hartree–Fock and the RPA. Our own scripts choose the supercells, extrapolate in the basis and the k-mesh, and add the parts.", "caveats": ["Our DFT code calculated the energy by auxiliary-field quantum Monte Carlo (AFQMC) at 20.65, 22.82 and 25.22 Å³ per atom, in a supercell of 8 atoms at one k-point, with a basis made from PBEsol's orbitals. VASP carried it to the infinite crystal by the random-phase approximation (RPA) on Hartree–Fock orbitals.", "The errors are judged from the walk's noise, and from our tests on other crystals against measurements and in larger supercells."]}, "notes": ["Our DFT code calculated the energy by auxiliary-field quantum Monte Carlo (AFQMC) at 20.65, 22.82 and 25.22 Å³ per atom, in a supercell of 8 atoms at one k-point, with a basis made from PBEsol's orbitals. VASP carried it to the infinite crystal by the random-phase approximation (RPA) on Hartree–Fock orbitals.", "The errors are judged from the walk's noise, and from our tests on other crystals against measurements and in larger supercells. The curve's shape is r²SCAN's: the volume takes only its slope from AFQMC, and the bulk modulus its curvature too."], "values": {"volume_by_AFQMC_in_Å³_per_atom": 22.43, "correction_by_AFQMC_to_the_volume_in_%": -1.7, "bulk_modulus_by_AFQMC_in_GPa": 85}, "structure": {"origin_choice": 2, "cell": {"a": 5.673}, "sites": [["Ge", "8a", 0.125, 0.125, 0.125]], "relaxed_in": "r²SCAN", "starting_structure": "a measured one from the Crystallography Open Database"}, "notes_on_the_results": {"notes": ["Volume by AFQMC: 22.43 ± 0.25 Å³ per atom, with the atoms at rest, which is 1.7% smaller than r²SCAN's 22.82. That makes a = 5.641 ± 0.021 Å.", "Bulk modulus by AFQMC: 85 ± 6 GPa, at that volume. On the same path r²SCAN gives 71 GPa, at its own volume.", "From the smallest volume to the largest, AFQMC's energy changes by 25 meV per atom, and r²SCAN's by −12. Of AFQMC's, Hartree–Fock gives −98, the RPA's correlation 158 and the walk −35.", "Found in the same way, and set against r²SCAN's, the volume with Hartree–Fock alone is about 5% larger, and with the RPA on Hartree–Fock orbitals it is about 3% smaller."], "on_the_method": {"uncertainty_of_the_calculation": {"bulk modulus": "6.0 GPa", "volume": "0.25 Å³ per atom"}}}, "run_times": {"this_calculation": ["Our DFT code, PBEsol ground state, with its SCF unconverged (2 atoms, 80 k-points): 8 s on 4 vCPUs (Intel Xeon).", "Our DFT code, r²SCAN ground state (2 atoms, 80 k-points): 3 s on 4 vCPUs (Intel Xeon).", "Our DFT code, r²SCAN relaxation in a fixed cell, 3 runs (2 atoms, 9×9×9 k-mesh, 1 step): 2 s each on 4 vCPUs (Intel Xeon), summing to 6 s.", "Our DFT code, free-projection AFQMC energy with its PBEsol orbitals, 3 runs (8 atoms, 1 k-point, 32 correlated electrons, 104 orbitals, statistical error of 0.6 meV per atom): 1.8 to 6.8 min each on 16 vCPUs (Intel Xeon), summing to 11 min."]}}